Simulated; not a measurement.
{"formula": "Pd2InAl", "space_group": "P4/mmm", "property": "plasma frequency and Fermi velocity", "method": {"name": "r²SCAN", "program": "The DFT code and BoltzTraP2 26.3.1", "known_error": "In our tests on 28 metals, its plasma frequencies missed the measured ones by 13% in the median and were mostly too high, most of all in the magnets Fe and FeSn, at 1.7 and 2.6 times the measured."}, "notes": ["BoltzTraP2 interpolated the bands from 720 irreducible k-points. The sums over the Fermi surface are at 300 K, without spin–orbit coupling. The plasma frequency is Drude's, unscreened. All electrons are taken to have one mean free path λ, which isn't calculated. Correlations that make electrons heavier are left out."], "structure": {"cell": {"a": 3.065, "c": 6.74}, "sites": [["Pd", "2g", 0, 0, 0.2828], ["In", "1c", 0.5, 0.5, 0], ["Al", "1d", 0.5, 0.5, 0.5]], "relaxed_in": "r²SCAN", "starting_structure": "a calculated one from the Alexandria database"}, "values": {"plasma_frequency_eV": 7.41, "rms_fermi_velocity_1e5_m_per_s": 10.6, "resistivity_times_mean_free_path_1e-16_ohm_m2": 9.7, "lowest_plasma_frequency_eV": 6.74, "highest_plasma_frequency_eV": 7.73, "resistivity_times_mean_free_path_along_best_axis_1e-16_ohm_m2": 8.86, "resistivity_times_mean_free_path_along_worst_axis_1e-16_ohm_m2": 12.0}, "ground_state": {"method": "r²SCAN", "program": "dft", "energy_above_hull_meV_per_atom": 14, "magnetic_order": "none"}, "notes_on_the_results": {"notes": ["The plasma frequency is 7.73 eV in the ab plane and 6.74 along c, with a root mean square of 7.41. On their own k-mesh, these sums have 0.30 states per eV and atom at the Fermi level.", "The resistivity times λ is 8.86 × 10⁻¹⁶ Ω m² in the ab plane and 12.0 along c, with a harmonic mean of 9.70."]}, "run_times": {"this_property": ["r²SCAN single point with band energies, 5 runs (4 atoms, 648 k-points): from 8 s (bands at 126 k-points) to 15 s (bands at 720 k-points) on 4 vCPUs (AMD EPYC), summing to 54 s.", "BoltzTraP2, band interpolation and Boltzmann transport, 3 runs (4 atoms, 4 bands): from 7 s (288 irreducible k-points) to 11 s (720 irreducible k-points) on 4 vCPUs (AMD EPYC), summing to 26 s.", "Together these used 5.3 vCPU-minutes."]}}